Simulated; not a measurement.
{"formula": "SrLa2Se4", "space_group": "I-42d", "property": "piezoelectric response", "method": {"name": "r²SCAN+rVV10, from the Berry phases and stresses of strained cells, the Born charges and the vibrations at Γ, at 0 K, with the response to a field in r²SCAN", "program": "dft", "known_error": "In our tests of r²SCAN on three crystals like wurtzite, d₃₃ was 2 to 20% from the measured one, and a soft crystal's coefficients, or those whose electrons' and atoms' parts largely cancel, can be much further off."}, "notes": ["The coefficients are the independent ones of one domain, in Voigt's notation, with x along a and y in the plane of a and b. e is for a held strain, and d for a free crystal. Both change sign in the inverted crystal.", "The remaining notes are on the crystal's structure and ground state.", "The gap in r²SCAN+rVV10 is typically 20 to 30% too narrow, by our tests."], "caution": "The crystal's structure or ground state is in some doubt; see the notes after the results.", "structure": {"cell": {"a": 9.128, "c": 9.099}, "sites": [["Sr", "4a", 0, 0, 0], ["La", "8d", 0.3712, 0.25, 0.125], ["Se", "16e", 0.0751, 0.1743, 0.3056]], "relaxed_in": "r²SCAN+rVV10", "starting_structure": "a calculated one from the Materials Project"}, "values": {"largest_longitudinal_e_C_per_m2": 0.31, "largest_longitudinal_d_pC_per_N": 5.4, "largest_shear_d_pC_per_N": 9.7, "size_of_hydrostatic_d_pC_per_N": 0.0, "largest_longitudinal_g_mV_m_per_N": 32.1, "largest_thickness_coupling_k2_percent": 0.6, "largest_shear_thickness_coupling_k2_percent": 1.7, "largest_clamped_film_e31f_C_per_m2": 0.36, "largest_harvesting_figure_GPa": 0.77, "e_C_per_m2": {"e14": -0.29, "e36": -0.22}, "d_pC_per_N": {"d14": -9.7, "d36": -8.5}, "elastic_constants_GPa": {"C11": 121, "C12": 30.8, "C13": 33.0, "C33": 120, "C44": 30.2, "C66": 26.5}}, "ground_state": {"method": "r²SCAN+rVV10", "program": "dft", "energy_above_hull_meV_per_atom": 0, "magnetic_order": "none"}, "notes_on_the_results": {"notes": ["The longitudinal e is largest in size along (x, y, z) = (0.58, 0.58, 0.58), at −0.31 C/m². Of that, −0.17 comes from the electrons with the atoms held, and −0.14 from the atoms' shifts.", "A plate's most nearly longitudinal thickness vibration has a coupling k² of up to 0.6%, with the plate's normal along (x, y, z) = (0.58, 0.58, 0.57). Along it, the static permittivity with the cell held is 18.6, and the stiffness against stretching is 100 GPa. A shear thickness vibration's k² is up to 1.7%, with the normal along the lattice's [110]. Its motion is along (x, y, z) = (0.00, 0.00, 1.00), with an e of 0.29 C/m² in size and a stiffness at zero field of 30.2 GPa. The static permittivity along that normal is 19.0.", "In a film that its substrate holds in the plane, the transverse coefficient e₃₁,f, which is the charge on its faces for a stretch in the plane, is up to 0.36 C/m² in size, with the film's normal along (x, y, z) = (0.39, 0.83, 0.40). With that normal, e₃₁,f is +0.36 C/m² for a stretch along (x, y, z) = (−0.70, −0.02, 0.72), against +0.07 for one across that. Of the +0.36, +0.19 comes from the electrons with the atoms held, and +0.17 from the atoms' shifts. The harvesting figure e₃₁,f²/ε is up to 0.77 GPa, with the normal along (x, y, z) = (0.39, 0.83, 0.40), where the film's relative permittivity is 18.9.", "In size, the largest longitudinal d is 5.4 pC/N, along (x, y, z) = (0.58, 0.58, 0.58). The largest voltage coefficient g of a plate with electrodes on its faces, which is d over the free crystal's permittivity, both along its normal, is 32.1 mV m/N, along (x, y, z) = (0.57, 0.57, 0.58). The largest shear coefficient of any cut is 9.7 pC/N in size, with the field along a, and the shear in the plane normal to the field. The crystal isn't polar, so an equal pressure on all sides gives no polarisation.", "The remaining notes are on the crystal's structure and ground state.", "Learned potentials relaxed some other structures of this formula and put them higher, and DFT didn't calculate them, so one may still be lower."]}, "run_times": {"this_property": ["r²SCAN+rVV10 finite-difference Γ-point phonons with their ground state (14 atoms, 45 k-points): 99 s on 16 vCPUs (AMD EPYC).", "r²SCAN DFPT permittivity and Born charges with their ground state (14 atoms, 45 k-points, further k-points of its own for the field's response): 33 s on 16 vCPUs (Intel Xeon).", "r²SCAN+rVV10 single point with Berry-phase polarisation, 5 runs (14 atoms, 4×4×4 k-mesh): 26 to 50 s each on 4 vCPUs (AMD EPYC), summing to 3.2 min.", "Together these used 48 vCPU-minutes."]}}